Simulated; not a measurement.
{"fragment": "Ni(cyclo[CCHCHCHCH])Cp", "formula": "NiC10H9", "abbreviations": {"Cp": "cyclopentadienyl, C5H5"}, "face": "NiSi(010)", "about": "Part of a network of reactions for the thermal atomic layer deposition of NiSi on itself. The slab was cut from the crystal at rev-vdW-DF2's lattice (a = 5.156, b = 3.364, c = 5.600 Å), and is 6.7 Å thick, with its lowest 40% of atoms held and Ni and Si outermost. In rev-vdW-DF2 its surface energy is 16% above that of the lowest face that was tried, (111), at chemical potentials midway between those of the film's equilibria with its two neighbouring solids. In rev-vdW-DF2's tests of this slab with Cl, CO and an adatom, a finer k-mesh than the energies' moved an energy of adsorption by up to 0.01 eV (0.9%), a wider cell (where the site was the same) by 0.05 eV (3.9%), and more held layers by 0.03 eV (2.3%), where the percentages are of those energies' mean size. Large adsorbates in the wide cell also shift the top atoms sideways, by up to 0.5 Å, which those tests don't cover. ", "method": "Plane-wave PAW DFT. rev-vdW-DF2 made the structures and vibrations, from starts that learned potentials proposed, and r²SCAN+rVV10, optB88-vdW and RPBE are single points on those structures. optB88-vdW is close kin to rev-vdW-DF2, so their agreement shows little, and RPBE has no dispersion, so it binds large fragments too weakly. A star marks what is adsorbed. Each fragment is alone in its cell on a clean face, where a film that grows is crowded and rough. Energies are electronic, with no zero-point energy unless they say so. The slab is Ni60Si60, with its lowest 48 atoms held, in a cell of 1.73 nm² by 25 Å, with a dipole correction. Its k-mesh is 2×2 shifted for structures and 3×3 shifted for energies, which are extrapolated from a Gaussian smearing of 0.2 eV. Each energy had a search for lower electronic states. rev-vdW-DF2's also tested for a magnet, and the other methods have spin only where it found one. Free molecules and solids were relaxed in rev-vdW-DF2 too, in cells and meshes of their own, and each method has one cutoff for them and the slab. Atoms count as bonded within 1.22 times the sum of their covalent radii plus 0.1 Å, and hollows of different stacking aren't told apart. Wavenumbers are with the slab held still, so by the reduced mass the stretch of a bond to one of its atoms is too low, by up to about half where that atom is much the lighter.", "search": "The learned potential PET-MAD relaxed 112 starts, which were made by docking it at random sites. It then tried 96 changes to the lowest. Another learned potential relaxed 144 more starts. DFT relaxed 5 of the proposed structures. Its state came from none of those searches' starts, but from a second search or a saddle's descent.", "known_errors": ["Against 9 binding energies of H, O and small molecules on Ru, Rh and Ir, derived from measurements, the mean absolute error was 0.33 eV (29% of the mean size) in rev-vdW-DF2, 0.49 (43%) in r²SCAN+rVV10, 0.33 (29%) in optB88-vdW and 0.29 (25%) in RPBE. In rev-vdW-DF2, all of them were too strong. RPBE's error is mostly that of NH₃ and two alkanes, which it binds too weakly or not at all. In rev-vdW-DF2, 7 differences between them of over 0.2 eV (0.61 on average) were 25% off, and 100% had the right sign. So rev-vdW-DF2 missed our pass mark (0.2 eV and 25%, with differences under 50% off and 85% right in sign). Trends between faces are barely tested. No measured case had a halogen, a precursor or a large ligand, or was on Mo or a compound.", "In all 26 whole reactions that were checked against tabulated enthalpies (of metal halides, carbonyls and RuO₄), all four methods put the way from the gaseous precursor to the film too far uphill, by a mean 1.6 to 1.9 eV a molecule (47% to 57% of the mean size). Their spread doesn't show this error, and how it's shared among the steps is unknown.", "A random 75 early fragments were searched again, about three times as hard and from another seed. In rev-vdW-DF2 that found a state over 0.1 eV lower (3% of a mean formation energy) in 6 of them, by at most 0.8 eV. The larger ones among them had had about 50 to 65 starts on PET-MAD, where later ones have 112."], "first_starts_that_became_something_else_on_PET-MAD": {"Ni(cyclo[CCHCHCHCH])* + (Cp)*": 2, "Ni([C]1[CH][CH][CH]([C]2[CH][CH][CH][CH]2)[CH]1)* + H*": 1, "Ni([CH]1[CH][CH][C]([CH]2[CH][CH][CH][CH]2)[CH]1)*": 1, "Ni(Cp)* + cyclo[CCHCHCHCH]*": 1}, "formation_energy_eV": {"reaction": "Ni(solid) + 10 CH4(g) → Ni(cyclo[CCHCHCHCH])(Cp)* + 15.5 H2(g)", "rev-vdW-DF2": 9.48, "r²SCAN+rVV10": 10.61, "optB88-vdW": 9.64, "RPBE": 12.25, "range": "2.77 eV, 26% of their mean size (1.13 eV without RPBE)", "signs": "agree"}, "in_rev-vdW-DF2": {"bonded": "Ni to 3 Ni and 3 Si; C to 1 Ni (×2); C to 1 Si (×3); C to 1 Ni and 1 Si", "bonds_to_the_slab_Å": {"Ni1–Si(s)": [2.2, 2.4, 2.46], "Ni1–Ni(s)": [2.5, 2.62, 2.65], "C2–Ni(s)": [2.19], "C6–Si(s)": [1.94], "C8–Si(s)": [1.97], "C10–Ni(s)": [2.22], "C12–Ni(s)": [2.11], "C12–Si(s)": [2.41], "C19–Si(s)": [1.96]}, "own_bonds_Å": {"Ni1–C4": 2.06, "C2–C4": 1.49, "C4–C6": 1.53, "C6–C8": 1.55, "C2–C10": 1.4, "C8–C10": 1.52, "Ni1–C12": 1.9, "C12–C13": 1.41, "C13–C15": 1.44, "C15–C17": 1.37, "C12–C19": 1.52, "C17–C19": 1.46}, "bader_charge_e": -2.12, "bader_charges_e": {"Ni1": 0.01, "C2": -0.12, "C4": -0.12, "C6": -0.56, "C8": -0.55, "C10": -0.12, "C12": -0.32, "C13": -0.08, "C15": -0.03, "C17": -0.05, "C19": -0.56}, "work_function_eV": {"clean": 5.02, "with_it": 4.35}, "d_band_centre_of_the_bonded_atoms_when_clean_eV": -2.02, "largest_move_of_a_slab_atom_Å": 0.51, "poses_and_their_eV_above_it_on_the_structures_mesh": [["Ni to 3 Ni and 3 Si; C to 1 Ni (×2); C to 1 Si (×3); C to 1 Ni and 1 Si", 0.0], ["Ni to 2 Ni and 3 Si; C to 1 Ni (×2); C to 1 Si (×3)", 0.4], ["Ni to 3 Ni and 3 Si; C to 1 Ni (×2); C to 1 Si (×2)", 0.54], ["Ni to 3 Ni and 3 Si; C to 1 Ni; C to 1 Si (×2); C to 1 Ni and 1 Si", 0.57], ["Ni to 2 Ni and 1 Si; C to 1 Si (×3)", 0.93]], "structure_Å": "Ni1 0.00 0.00 0.64; C2 -2.65 0.75 2.11; H3 -2.62 1.72 2.60; C4 -1.46 -0.15 2.09; H5 -0.85 -0.06 2.99; C6 -2.01 -1.55 1.79; H7 -1.66 -2.29 2.52; C8 -3.56 -1.45 1.73; H9 -4.02 -2.01 2.56; C10 -3.84 0.03 1.92; H11 -4.80 0.37 2.29; C12 1.46 0.54 1.74; C13 2.37 -0.20 2.52; H14 2.33 -1.27 2.68; C15 3.28 0.70 3.19; H16 4.09 0.38 3.84; C17 2.98 1.99 2.85; H18 3.50 2.89 3.20; C19 1.88 1.99 1.89; H20 1.11 2.77 1.94; Si(s) 0.78 -0.95 -1.49; Ni(s) -1.53 -0.17 -1.47; Ni(s) 0.70 1.35 -1.53; Si(s) -1.25 1.67 -0.04; Si(s) -1.19 -2.02 0.10; Ni(s) 2.41 -0.42 0.12; Ni(s) -3.50 1.37 0.18; Si(s) -4.52 -2.04 0.10; Si(s) 2.51 1.88 0.04"}, "notes_on_the_results": {"doubts": ["It has a ring that lies on the slab, and holds its Ni by only one carbon, so it's well on the way to splitting."]}, "run_times": ["a search for a fragment's poses with the learned potential PET-MAD (140 atoms): 3,001 s on 16 vCPUs (Intel Xeon).", "relaxations with a learned potential, and not DFT (140 atoms): 44 s on one shared H100.", "rev-vdW-DF2 relaxation of a slab, 6 runs (120 to 140 atoms): 128 to 1,219 s each on 16 vCPUs (AMD EPYC, Intel Xeon).", "rev-vdW-DF2 single point on a slab, with a search for lower electronic states, 3 runs (120 to 140 atoms): 95 to 746 s each on 16 vCPUs (AMD EPYC, Intel Xeon).", "r²SCAN+rVV10 single point on a slab, with a search for lower electronic states, 2 runs (120 to 140 atoms): 472 to 676 s each on 16 vCPUs (Intel Xeon).", "optB88-vdW single point on a slab, with a search for lower electronic states, 2 runs (120 to 140 atoms): 100 to 124 s each on 16 vCPUs (AMD EPYC).", "RPBE single point on a slab, with a search for lower electronic states, 2 runs (120 to 140 atoms): 119 to 171 s each on 16 vCPUs (Intel Xeon).", "rev-vdW-DF2 force constants of an adsorbate by finite differences in the DFT code, 4 runs (140 atoms): 791 to 2,177 s each on 16 vCPUs (AMD EPYC, Intel Xeon)."]}